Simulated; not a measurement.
{"property": "adsorption energy", "adsorbate": "AlMe", "adsorbate_name": "methylaluminium", "adsorbate_formula": "CH3Al", "surface": "α-cristobalite SiO₂(101) with 4.9 single silanols per nm²", "series": ["Adsorption of AlMe on the metals, nitrides and oxides that meet in selective deposition, changing the surface"], "definition": "The energy of the slab with one adsorbate, less those of the relaxed clean slab and the free adsorbate, so that a negative one means binding. It has no zero-point, thermal or spin–orbit term.", "method": "Plane-wave PAW DFT, with a dipole correction and Gaussian smearing of 0.01 eV, extrapolated to none. r²SCAN+rVV10 relaxed the slabs at a cutoff of 570 eV with the Γ point. rev-vdW-DF2, RPBE-D3, HSE06-D3 and ωB97M-V are self-consistent single points on those structures, at 510 eV (570 for ωB97M-V). D3 is the dftd3 library's, with zero damping for RPBE and Becke–Johnson damping for HSE06. The free adsorbate is in a box, at Γ. The DFT code's cutoffs are the middle of a smooth edge, and its single points have its search for lower electronic states. The slab's runs have no spin, and that with the adsorbate was tested for a magnetic state.", "slab": "The slab was cut from the bulk crystal, with two sheets of tetrahedra. Its lowest layers are held at the bulk's places, and their cut bonds are capped with H. Its top was annealed with the learned potential PET-MAD-S 1.6, and r²SCAN+rVV10 then chose among several forms. Its cell has 64 O, 32 Si and 16 H, and one adsorbate on one side, which is 0.61 per nm².", "search": "The learned potential PET-MAD with D3 proposed poses from 80 starts and 48 further moves. DFT took a few steps in 10 trials, and went on to relax 2. The search was for the whole molecule, and didn't look for its reactions, whose products may lie much lower. Starts were put in contact, so a barrier may lie between the gas and a structure here.", "known_errors": "Against 14 measured energies of small molecules on hydroxylated silica, r²SCAN+rVV10 failed our check. It missed them by 0.51 eV on average (95% of their mean), mostly binding too strongly, and changes between like cases by 0.30 eV (326%). The other methods' errors in the energies were 83% in rev-vdW-DF2, 78% in RPBE-D3, 101% in HSE06-D3 and 93% in ωB97M-V. All but one of those cases set a powder against the best site of a small patch of glass, which has deep hollows and strained Si. They leave out additions across a Si–O bond, by a rule made after the first results. On quartz, the one crystal, r²SCAN+rVV10's error was 5%. None of those adsorbates had Al. In 76 adsorptions of molecules on silicon and, less often, its oxide and nitride, mostly weak ones, the mean differences from our values corrected to CCSD(T) were 8% (0.05 eV) for r²SCAN+rVV10, 10% for rev-vdW-DF2, 12% for ωB97M-V, 15% for RPBE-D3 and 17% for HSE06-D3. In 70 random cases, two searches that were at least as thorough as this one differed by over 0.05 eV in five (by up to 1.2 eV, or about 50%), and in a sixth only one of them found a minimum with the molecule whole. So a lower structure is missed in a few per cent or more. In 25 cases, 1.3 to 2 times the area moved the energy by 0.02 eV on average (1%), and 0.19 at most. In 27 cases on nine crystalline faces, a slab half as thick again moved it by 0.01 eV on average (1%) and 0.08 at most, but on rutile TiO₂(110) the thickness moved it by up to 0.3 eV (12%).", "adsorption_energy_eV": {"r²SCAN+rVV10": -0.89, "rev-vdW-DF2": -0.72, "RPBE-D3": -0.55, "HSE06-D3": -0.84, "ωB97M-V": -0.71}, "agreement": "The 5 functionals agree on the sign. They span 0.34 eV, or 38% of r²SCAN+rVV10's value.", "in_r²SCAN+rVV10": {"geometry": {"about": "A bond here is a distance within 0.4 Å of the sum of two covalent radii, or 0.3 Å with H.", "binding": "Its Al is bonded to 1 O of the surface.", "bonds_to_the_surface": {"adsorbate Al (which had bonds to 1 C) to surface O (which had bonds to 1 H and 1 Si)": {"ang": [2.23], "bond_index_ICOBI": [0.29]}}, "height_of_its_lowest_Al_over_the_outermost_O_ang": 0.95, "its_most_changed_bonds_free_and_adsorbed_ang": {"Al–C": [[1.979, 1.998]], "C–H": [[1.097, 1.1], [1.097, 1.096], [1.097, 1.097]]}, "largest_move_in_the_slab_but_for_H_ang": {"O": 0.42}, "shortest_distance_to_its_periodic_images_ang": 10.33}, "parts_of_the_energy_eV": {"straining_the_slab": 0.36, "straining_the_adsorbate": 0.01, "joining_the_two_in_those_shapes": -1.26}, "rVV10's_term_within_the_whole_eV": -0.18, "bader_charges_e": {"net_on_the_adsorbate's_atoms": 0.27, "at_its_closest_bonds_before_and_after": {"adsorbate Al (which had bonds to 1 C)": [0.81, 1.07], "surface O (which had bonds to 1 H and 1 Si)": [-1.45, -1.5]}}, "dipole_of_the_free_adsorbate_debye": 0.83, "shift_of_the_vacuum_level_on_adsorption_eV": 0.19, "vibrations": {"about": "Harmonic and unscaled. The slab is fixed but for atoms bonded to the adsorbate (unless 6.5 or more times as heavy as their partner), so some modes are partly the slab's. The zero-point change is with all of it fixed. The adsorbed list has only modes with over 12% of their kinetic energy on the adsorbate, so it may lack the Al–O stretching against the surface, in which mostly the slab's lighter atom moves. Modes against the surface are rough, and those under 100 cm⁻¹ aren't listed.", "free_per_cm": [3056, 3055, 2973, 1417, 1416, 1178, 585, 426, 425], "adsorbed_per_cm": [3060, 3036, 2959, 1450, 1446, 1204, 644, 608, 575, 564, 247, 200, 178, 137, 128], "change_of_zero_point_energy_on_adsorption_eV": 0.08}, "other_relaxed_structures": [{"binding": "Its Al is bonded to 1 O of the surface.", "closest_bonds": ["adsorbate Al (which had bonds to 1 C) to surface O (which had bonds to 1 H and 1 Si), 2.13 Å"], "energy_from_the_same_zero_eV": -0.84}], "structure": {"about": "In Å, from the slab's nearest atom, with z along the outward normal.", "cell_ang": [[12.857, 0.0, 0.0], [-2.052, 12.692, 0.0], [0.0, 0.0, 25.0]], "adsorbate": ["Al -1.01 -1.76 0.92", "C 0.56 -1.84 2.15", "H 0.56 -2.76 2.75", "H 0.52 -1.01 2.87", "H 1.54 -1.78 1.66"], "nearest_atoms_of_the_slab": ["O 0.00 0.00 0.00", "O 0.09 -3.34 -0.33", "H 1.00 -3.35 0.00", "H 0.80 0.13 0.52", "H -3.06 -0.77 0.21", "O 3.29 -3.18 -0.05", "O -3.73 -0.26 -0.36", "H 3.71 -4.02 0.15", "O 2.34 -1.57 -1.79", "O -3.04 -2.25 -2.04", "Si 0.01 0.76 -1.47", "Si -0.15 -4.04 -1.81", "Si 3.66 -2.44 -1.45"]}}, "orbital_levels_from_the_vacuum_eV": {"about": "A thin slab's edges differ from a thick crystal's, and may be those of either face. An empty level within 1.2 eV of the vacuum is left out.", "r²SCAN+rVV10": {"clean_slab_over_the_whole_zone": {"highest_filled": -8.31, "lowest_empty": -1.59}, "free_adsorbate": {"highest_filled": -4.79, "lowest_empty": -1.9}, "with_the_adsorbate_on_the_mesh": {"highest_filled": -4.27, "lowest_empty": -1.69, "shares_of_those_on_the_adsorbate": [0.63, 0.04]}}, "HSE06": {"clean_slab_over_the_whole_zone": {"highest_filled": -9.17, "lowest_empty": -1.4}, "free_adsorbate": {"highest_filled": -5.2, "lowest_empty": -1.74}, "with_the_adsorbate_on_the_mesh": {"highest_filled": -4.61, "lowest_empty": -1.47, "shares_of_those_on_the_adsorbate": [0.64, 0.05]}}}, "runs_below": "They are those on the slab with its adsorbate, and any that ran out of memory. The references' had like inputs, and are left out with their warnings. The first steps were stopped after six on purpose, which the DFT code can call a failure.", "run_times": ["search for poses with the learned potential PET-MAD-S 1.6.0 and D3 (117 atoms): 1,422 s on 16 vCPUs (AMD EPYC).", "r²SCAN+rVV10 first steps from several poses in the DFT code, 3 runs (117 atoms): 96 to 214 s each on 8 vCPUs (AMD EPYC).", "r²SCAN+rVV10 relaxation, 2 runs (117 atoms): 158 to 232 s each on 8 vCPUs (AMD EPYC, Intel Xeon).", "r²SCAN+rVV10 forces at displaced structures, for vibrations, in the DFT code (117 atoms): 1,326 s on 8 vCPUs (AMD EPYC).", "r²SCAN+rVV10 single point, 2 runs (117 atoms): 287 to 600 s each on 8 vCPUs (AMD EPYC).", "rev-vdW-DF2 and RPBE single points (117 atoms): 46 s on 8 vCPUs (AMD EPYC).", "HSE06 single point (117 atoms): 16 s on one H200.", "ωB97M-V single point (117 atoms): 23 s on one H200."]}